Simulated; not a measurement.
{"formula": "CsSnI3", "space_group": "Pnma", "property": "the gap and the moments in a hybrid functional", "method": {"name": "a hybrid functional, starting from the crystal as relaxed in r²SCAN+rVV10", "program": "dft", "settings": {"hybrid": "r2SCANh"}, "run_in": "r²SCANh", "as_run": ["The DFT code calculated the crystal as relaxed in r²SCAN+rVV10, with no atom moved, in r²SCANh, which has 10% exact exchange at every range, with the rest of exchange and correlation from r²SCAN."], "in_general": "Bands and any moments are made self-consistent in the hybrid from the ground state's magnetic order, with atoms held and without spin–orbit coupling. The less a crystal screens, the more exact exchange it needs. In our tests against 125 nonmagnetic solids' measured gaps, HSE06 was mostly nearer where PBE0 gave under 5 eV, which averaged 0.5 too wide. PBE0 was nearer above. Beyond 6.5 eV both fell short. The DFT code gives the levels and the moments, and our own scripts find the band edges among them.", "caveats": ["Spin–orbit coupling, which is left out, may narrow this gap. In our tests on 207 iodides, pooled over methods from PBE and r²SCAN to hybrids and G₀W₀, it took 0.2 eV off the gap in the median, and up to 0.5.", "Two forms have this group. This is the yellow one, and the black perovskite is calculated apart."]}, "notes": ["The DFT code calculated the crystal as relaxed in r²SCAN+rVV10, with no atom moved, in r²SCANh, which has 10% exact exchange at every range, with the rest of exchange and correlation from r²SCAN."], "values": {"band_gap_by_r²SCANh_in_eV": 2.79}, "structure": {"cell": {"a": 10.393, "b": 4.711, "c": 17.707}, "sites": [["Cs", "4c", 0.0856, 0.25, 0.1694], ["Sn", "4c", 0.3442, 0.25, 0.9383], ["I", "4c", 0.204, 0.25, 0.791], ["I", "4c", 0.3349, 0.25, 0.4993], ["I", "4c", 0.4678, 0.25, 0.1183]], "relaxed_in": "r²SCAN+rVV10", "starting_structure": "a measured one from the Crystallography Open Database"}, "notes_on_the_results": {"notes": ["Band gap (r²SCANh): 2.79 eV, indirect, from a point near k = (0, 0.17, 0) to a point near k = (0.46, 0, 0). The least direct gap is 2.87 eV, at a point near k = (0.34, 0, 0). Spin–orbit coupling, which is left out, may narrow this gap. In our tests on 207 iodides, pooled over methods from PBE and r²SCAN to hybrids and G₀W₀, it took 0.2 eV off the gap in the median, and up to 0.5. r²SCAN+rVV10's own gap is 2.30 eV, and its least direct gap is 2.37 eV. Here k is in the reciprocal axes of the conventional cell."]}, "run_times": {"this_calculation": ["r²SCANh single point with band energies (20 atoms, 10 k-points, bands at 10 k-points): 41 s on 32 vCPUs (AMD EPYC)."]}}